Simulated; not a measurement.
{"formula": "C2H14Mn2N2O10P2", "space_group": "P1", "property": "dielectric response", "method": {"name": "r²SCAN+U+rVV10 (U = 1.7 eV on Mn) finite displacements for the vibrations and the Born charges, by forces and Berry phases, and HSE06 perturbation theory for the electronic permittivity, at 0 K, in its magnetic order", "program": "dft", "known_error": "In our tests of this method on magnetic insulators in which HSE06 gave a value, most of them with a U, the electronic permittivity was typically 5% from the measured one (12 crystals, whose mean errors reached 10%), and the static one typically 7% (15, many measured at room temperature, whose mean errors reached 21%), but no tested crystal was molecular or hydrogen-bonded or was made of layers or chains."}, "notes": ["Perturbation theory here doesn't take r²SCAN with spin, so the electronic permittivity is HSE06's, on the same structure.", "Harmonic stretches of bonds to H lie several per cent above the real ones.", "Any group that turns in the real crystal, and would add to the static permittivity, is held here in one orientation.", "The indices and the reflectance, at normal incidence, hold well below the gap and above the vibrations, and the polarisability is by Clausius and Mossotti's relation. A single permittivity is a mean over directions, and the single index and the reflectance follow from the mean electronic permittivity. The principal indices are listed lowest first, and the birefringence is their spread.", "Tensors have x along a and y in the plane of a and b, and a Born tensor is that of the atom at its site's listed position, with a row for each direction of the field. An element's sites are numbered in the structure's order.", "The listed frequencies are harmonic, at Γ and transverse, with each degenerate set given once. Stability away from Γ wasn't calculated.", "The static permittivity is for a cell that keeps its shape, so it leaves out any part from a piezoelectric strain.", "The remaining notes are on the crystal's structure and ground state.", "In our tests on oxides of divalent Mn or Ni, the gap in r²SCAN with a U was mostly too narrow, by up to 1.8 eV.", "r²SCAN+U+rVV10 can choose the wrong magnetic order, or give one to a crystal that really has none."], "structure": {"cell": {"a": 4.886, "b": 5.759, "c": 9.879, "alpha": 77.82, "beta": 87.87, "gamma": 85.13}, "sites": [["N", "1a", 0, 0, 0], ["N", "1a", 0.4366, 0.487, 0.9043], ["H", "1a", 0.06, 0.4513, 0.281], ["H", "1a", 0.1515, 0.0295, 0.0651], ["H", "1a", 0.2885, 0.4648, 0.8372], ["H", "1a", 0.4391, 0.0925, 0.6361], ["H", "1a", 0.4407, 0.3413, 0.9892], ["H", "1a", 0.453, 0.6863, 0.0588], ["H", "1a", 0.4763, 0.8533, 0.8857], ["H", "1a", 0.5528, 0.8353, 0.6187], ["H", "1a", 0.6279, 0.4757, 0.8531], ["H", "1a", 0.8102, 1.0078, 0.0505], ["H", "1a", 0.9563, 0.7199, 0.2761], ["H", "1a", 0.9631, 0.6326, 0.0238], ["H", "1a", 0.9907, 0.1434, 0.9136], ["H", "1a", 0.9896, 0.7927, 0.8489], ["Mn", "1a", 0.0677, 0.9798, 0.4753], ["Mn", "1a", 0.5675, 0.4937, 0.4297], ["C", "1a", 0.0657, 0.7725, 0.9536], ["C", "1a", 0.3742, 0.7113, 0.9543], ["P", "1a", 0.5118, 0.0617, 0.2702], ["P", "1a", 0.9946, 0.4323, 0.634], ["O", "1a", 0.3051, 0.4273, 0.6077], ["O", "1a", 0.3602, 0.2651, 0.3323], ["O", "1a", 0.3764, 0.8314, 0.3441], ["O", "1a", 0.3859, 0.9317, 0.6387], ["O", "1a", 0.4677, 0.1018, 0.1133], ["O", "1a", 0.8192, 0.0399, 0.2979], ["O", "1a", 0.8501, 0.6786, 0.566], ["O", "1a", 0.866, 0.2495, 0.5646], ["O", "1a", 0.8974, 0.5665, 0.2661], ["O", "1a", 0.9373, 0.3821, 0.7911]], "relaxed_in": "r²SCAN+U+rVV10 (U = 1.7 eV on Mn)", "starting_structure": "a measured one from the Crystallography Open Database"}, "values": {"static_permittivity": 7.14, "electronic_permittivity": 2.59, "ionic_permittivity": 4.55, "refractive_index": 1.61, "principal_refractive_indices": [1.594, 1.6, 1.633], "birefringence": 0.04, "reflectance_below_the_gap": 0.055, "electronic_polarisability_Å3_per_formula_unit": 22.4, "static_permittivity_tensor": [[8.12, -0.62, -0.39], [-0.62, 7.41, -0.41], [-0.39, -0.41, 5.9]], "electronic_permittivity_tensor": [[2.62, -0.05, 0], [-0.05, 2.61, 0.01], [0, 0.01, 2.54]], "born_charges_e": [{"site": "N1", "mean": -0.89, "tensor": [[-0.92, 0.06, -0.06], [0.08, -0.8, 0.07], [-0.05, 0.09, -0.95]]}, {"site": "N2", "mean": -0.88, "tensor": [[-0.9, 0.14, 0.09], [0.16, -0.79, 0.04], [0.1, 0.09, -0.94]]}, {"site": "H1", "mean": 0.65, "tensor": [[0.8, -0.41, 0.12], [-0.46, 0.76, -0.13], [0.08, -0.08, 0.37]]}, {"site": "H2", "mean": 0.6, "tensor": [[0.97, 0.28, 0.35], [0.32, 0.3, 0.15], [0.48, 0.17, 0.52]]}, {"site": "H3", "mean": 0.5, "tensor": [[0.71, 0.19, 0.25], [0.22, 0.26, 0.14], [0.32, 0.14, 0.53]]}, {"site": "H4", "mean": 0.56, "tensor": [[0.42, -0.12, -0.02], [-0.04, 0.9, -0.06], [-0.01, -0.05, 0.35]]}, {"site": "H5", "mean": 0.67, "tensor": [[0.23, -0.06, 0.08], [-0.03, 0.73, -0.7], [0.04, -0.73, 1.07]]}, {"site": "H6", "mean": 0.05, "tensor": [[0.05, 0.05, -0.07], [0.03, 0.09, -0.05], [-0.03, 0.03, -0.01]]}, {"site": "H7", "mean": 0.03, "tensor": [[0.01, -0.04, 0.11], [-0.05, -0.06, 0.06], [0.07, 0.02, 0.15]]}, {"site": "H8", "mean": 0.64, "tensor": [[0.81, -0.42, -0.16], [-0.44, 0.73, 0.12], [-0.08, 0.07, 0.39]]}, {"site": "H9", "mean": 0.65, "tensor": [[1.12, -0.29, -0.44], [-0.38, 0.29, 0.17], [-0.56, 0.18, 0.55]]}, {"site": "H10", "mean": 0.55, "tensor": [[0.89, -0.19, -0.33], [-0.29, 0.25, 0.13], [-0.41, 0.12, 0.51]]}, {"site": "H11", "mean": 0.55, "tensor": [[0.41, -0.13, 0], [-0.04, 0.84, 0.04], [0, 0.04, 0.39]]}, {"site": "H12", "mean": 0.06, "tensor": [[0.03, -0.02, 0.04], [-0.04, -0.05, 0.05], [0.02, 0.02, 0.2]]}, {"site": "H13", "mean": 0.68, "tensor": [[0.24, -0.05, 0.1], [-0.05, 0.73, -0.72], [0.09, -0.73, 1.08]]}, {"site": "H14", "mean": 0.04, "tensor": [[0.04, 0.05, -0.09], [0.04, 0.08, -0.05], [-0.05, 0.02, -0.01]]}, {"site": "Mn1", "mean": 2.29, "tensor": [[2.4, 0.05, 0.07], [0.06, 2.39, 0.06], [-0.07, 0.05, 2.08]]}, {"site": "Mn2", "mean": 2.3, "tensor": [[2.42, 0.05, -0.06], [0.07, 2.39, -0.02], [0.06, -0.04, 2.09]]}, {"site": "C1", "mean": 0.33, "tensor": [[0.16, -0.13, -0.02], [-0.07, 0.64, 0.16], [0.03, 0.17, 0.18]]}, {"site": "C2", "mean": 0.34, "tensor": [[0.16, -0.11, -0.06], [-0.04, 0.65, 0.15], [0.02, 0.16, 0.22]]}, {"site": "P1", "mean": 3.44, "tensor": [[3.39, -0.03, -0.13], [-0.13, 3.23, 0.09], [0.02, 0.1, 3.71]]}, {"site": "P2", "mean": 3.42, "tensor": [[3.34, -0.01, 0.16], [-0.07, 3.2, 0.06], [0.03, 0.15, 3.7]]}, {"site": "O1", "mean": -1.7, "tensor": [[-2.39, 0.11, 0.49], [0.17, -1.29, -0.03], [0.41, -0.03, -1.43]]}, {"site": "O2", "mean": -1.81, "tensor": [[-1.67, 0.28, 0.16], [0.28, -2.38, -0.45], [0.14, -0.41, -1.37]]}, {"site": "O3", "mean": -1.76, "tensor": [[-1.64, -0.16, 0.35], [-0.14, -2.14, 0.48], [0.31, 0.45, -1.5]]}, {"site": "O4", "mean": -1.14, "tensor": [[-1.07, 0.29, -0.09], [0.24, -1.27, -0.01], [-0.14, -0.01, -1.06]]}, {"site": "O5", "mean": -1.9, "tensor": [[-1.63, 0.01, -0.2], [0, -1.31, 0.11], [-0.32, 0.03, -2.74]]}, {"site": "O6", "mean": -1.7, "tensor": [[-2.42, 0.13, -0.48], [0.17, -1.28, -0.07], [-0.43, -0.05, -1.4]]}, {"site": "O7", "mean": -1.81, "tensor": [[-1.68, 0.26, -0.18], [0.25, -2.33, 0.46], [-0.15, 0.4, -1.43]]}, {"site": "O8", "mean": -1.74, "tensor": [[-1.61, -0.16, -0.36], [-0.15, -2.19, -0.49], [-0.31, -0.46, -1.43]]}, {"site": "O9", "mean": -1.14, "tensor": [[-1.09, 0.29, 0.19], [0.21, -1.27, 0.09], [0.16, 0.05, -1.08]]}, {"site": "O10", "mean": -1.89, "tensor": [[-1.61, 0.11, 0.23], [0.09, -1.32, 0.14], [0.25, 0.06, -2.75]]}], "infrared_active_frequencies_cm-1": [66, 87, 100, 116, 128, 128, 138, 151, 158, 165, 168, 177, 182, 194, 209, 214, 217, 221, 228, 240, 241, 254, 265, 276, 287, 296, 303, 312, 326, 412, 418, 445, 448, 470, 493, 501, 516, 549, 555, 562, 565, 571, 620, 631, 789, 803, 821, 860, 868, 937, 941, 949, 958, 970, 999, 1024, 1038, 1045, 1060, 1072, 1102, 1139, 1156, 1248, 1276, 1354, 1363, 1383, 1446, 1482, 1488, 1590, 1595, 1601, 1611, 1642, 1670, 1683, 1729, 2779, 2834, 2915, 2980, 3047, 3059, 3103, 3122, 3127, 3231, 3349, 3354, 3530, 3542], "permittivity_that_each_adds": [0.32, 0.48, 0.05, 0.07, 0.0, 0.13, 0.02, 0.0, 0.2, 0.12, 0.21, 0.23, 0.13, 0.09, 0.07, 0.28, 0.13, 0.01, 0.2, 0.0, 0.15, 0.08, 0.01, 0.04, 0.07, 0.24, 0.08, 0.08, 0.15, 0.01, 0.02, 0.0, 0.0, 0.01, 0.08, 0.01, 0.07, 0.01, 0.03, 0.01, 0.02, 0.01, 0.03, 0.01, 0.05, 0.0, 0.0, 0.01, 0.01, 0.01, 0.01, 0.12, 0.0, 0.0, 0.13, 0.0, 0.09, 0.0, 0.0, 0.0, 0.0, 0.01, 0.0, 0.0, 0.0, 0.0, 0.0, 0.0, 0.0, 0.0, 0.0, 0.0, 0.0, 0.01, 0.01, 0.0, 0.0, 0.0, 0.0, 0.0, 0.03, 0.02, 0.01, 0.0, 0.0, 0.0, 0.01, 0.0, 0.01, 0.01, 0.0, 0.0, 0.0], "other_optical_frequencies_cm-1": [], "highest_polar_longitudinal_frequency_cm-1": 3554}, "ground_state": {"method": "r²SCAN+U+rVV10", "program": "dft", "energy_above_hull_meV_per_atom": 42, "magnetic_order": "ferrimagnetic"}, "notes_on_the_results": {"notes": ["Light that passes straight through the layers has indices of 1.599 and 1.633, which differ by 0.034.", "For a field straight across the layers the static permittivity is 5.90. Of the 4.55 that the ions add to the mean permittivity, 0.48 comes from the vibration at 87 cm⁻¹ (kinetic energy 30% C, 27% N, 19% O and 13% H). The lowest vibration that adds 0.1 or more is at 66 cm⁻¹ (45% O, 20% N and 18% C), and adds 0.32. The polar vibrations' mean frequency, weighted by what each adds and taken over inverse squares, is 145 cm⁻¹.", "The lowest optical vibration's kinetic energy is 45% O, 20% N and 18% C, and the highest one's 94% H.", "For comparison, the crystal was relaxed again and calculated wholly in PBEsol, with a U of 3.9 eV on Mn, without dispersion forces. Its volume there is 2.8% larger. Its gap on the k-mesh is then 3.96 eV. That gives a mean electronic permittivity of 2.75 and a static one of 7.52, with the lowest vibration at 63 cm⁻¹. That relaxation, and any run in PBEsol with phonons or Berry phases, count in this record's times, but not in its values.", "The remaining notes are on the crystal's structure and ground state.", "Its opposed Mn moments are equal, as in an antiferromagnet, and it counts as ferrimagnetic only because no symmetry relates their sites."]}, "run_times": {"this_property": ["r²SCAN+U+rVV10 finite-difference Γ-point phonons with their ground state (32 atoms, 40 k-points, spin-polarised): 33 min on 16 vCPUs (Intel Xeon).", "r²SCAN+U+rVV10 single point with Berry-phase polarisation, 193 runs (32 atoms, 60 k-points, spin-polarised): 9 to 68 s each on 16 vCPUs, summing to 63 min.", "HSE06 single point (32 atoms, 12 k-points, spin-polarised): 71 s on 16 vCPUs (Intel Xeon).", "HSE06 DFPT permittivity and Born charges with their ground state (32 atoms, 12 k-points, further k-points of its own for the field's response, spin-polarised): 9.2 min on 16 vCPUs (Intel Xeon).", "PBEsol+U single point (32 atoms, 40 k-points, spin-polarised): 15 s on 16 vCPUs (Intel Xeon).", "PBEsol+U relaxation, 2 runs (32 atoms, spin-polarised): 20 s (40 k-points, 10 steps) and 78 s (144 k-points, 2 steps) on 16 vCPUs.", "PBEsol+U single point with band energies, 2 runs (32 atoms, 144 k-points, spin-polarised): 41 s (bands at 38 k-points) and 1.8 min (bands at 136 k-points) on 16 vCPUs (Intel Xeon).", "PBEsol+U DFPT Γ-point phonons, permittivity and Born charges with their ground state (32 atoms, 40 k-points, further k-points of its own for the field's response, spin-polarised): 5.5 min on 16 vCPUs (Intel Xeon).", "Together these used 31 vCPU-hours."]}}